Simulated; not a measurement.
{"formula": "KHS4", "space_group": "P-1", "property": "spin–orbit splittings at the band edges", "method": {"name": "r²SCAN with spin–orbit coupling", "program": "dft", "known_error": "In our tests on 11 semiconductors with no atom heavier than tellurium, r²SCAN's split-off energies were typically 5% under the measured ones (in Carrier and Wei, arXiv:cond-mat/0403409), while its gaps are usually too narrow, and its spin splittings have had only one test against measurement (Sakano et al., arXiv:1205.3005)."}, "notes": ["The bands, and so the gap, were made self-consistent with spin–orbit coupling, with no atom moved.", "The crystal has an inversion, which with time reversal keeps every level twofold, so no band's spins are split.", "Coordinates of k are in the reciprocal axes of the conventional cell.", "The remaining notes are on the crystal's structure and ground state.", "The gap in r²SCAN+rVV10 is typically 20 to 30% too narrow, by our tests."], "structure": {"cell": {"a": 5.861, "b": 6.268, "c": 8.837, "alpha": 76.08, "beta": 83.92, "gamma": 73.67}, "sites": [["K", "2i", 0.0418, 0.1757, 0.1704], ["H", "2i", 0.2283, 0.1608, 0.5775], ["S", "2i", 0.0492, 0.3152, 0.7881], ["S", "2i", 0.3088, 0.602, 0.2516], ["S", "2i", 0.3254, 0.9875, 0.5007], ["S", "2i", 0.4865, 0.3879, 0.115]], "relaxed_in": "r²SCAN+rVV10", "starting_structure": "a calculated one from the Alexandria database"}, "values": {"r²SCAN_gap_without_the_coupling_eV": 1.41, "r²SCAN_gap_with_the_coupling_eV": 1.41, "valence_top_at": "Γ", "conduction_bottom_at": "zone-boundary point k = (0.5, 0, 0)", "valence_spin_splitting_meV": 0, "valence_spin_splitting_coefficient_α_eV_Å": 0, "conduction_spin_splitting_meV": 0, "conduction_spin_splitting_coefficient_α_eV_Å": 0}, "ground_state": {"method": "r²SCAN+rVV10", "program": "dft", "energy_above_hull_meV_per_atom": 82, "magnetic_order": "none"}, "notes_on_the_results": {"notes": ["Without the coupling, neither edge is a threefold level that lies clear of the other bands, so no split-off energy is given."]}, "run_times": {"this_property": ["r²SCAN single point (12 atoms, 36 k-points): 17 s on 4 vCPUs (Intel Xeon).", "r²SCAN single point (12 atoms, 140 k-points): 3 s on 16 vCPUs (AMD EPYC).", "r²SCAN single point with band energies, 2 runs (12 atoms, 36 k-points): 4 s (bands at 52 k-points) and 8 s (bands at 115 k-points) on 16 vCPUs.", "r²SCAN single point with band energies (12 atoms, 36 k-points, bands at 30 k-points): 26 s on 4 vCPUs (Intel Xeon).", "r²SCAN+SOC single point with band energies (12 atoms, 36 k-points, with a search for the band edges over many further k-points): 17 s on 16 vCPUs (Intel Xeon).", "Together these used 11 vCPU-minutes."]}}